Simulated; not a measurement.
{"material": "amorphous SiO₂/largely crystalline HfO₂ with an oxide layer of 75% Dy and 25% Nb", "family": "dipole layers between amorphous silica and largely crystalline hafnia", "design": {"dopant": "Dy", "codopant": "Nb", "share": 25}, "added_cations_1e14_per_cm2": {"Dy": 5.44, "Nb": 1.81}, "method": "Learned potentials made this structure. NEP89 quenched the two films, and PET-MAD relaxed them, and then, with every mass set to 25 u, melted the middle of the stack at 5000 K, held it at 3200 K for 4.5 ps, cooled it to 1400 K in 9 ps and then to 100 K, and relaxed it. r²SCAN in our DFT code at 500 eV (PAW, Γ point, dipole correction) then relaxed it for up to 12 steps, towards 0.12 eV/Å. Atoms tagged 0 stayed where the potentials put them, and those tagged 2 moved as one body. The undoped stacks' and crystalline oxides' values were calculated beforehand in our DFT code, with the same PAW files. A threshold shift is the vacuum step of a blank, which is the same stack with a layer of HfO₂, less this stack's. The learned potential is poor for open 4f shells, so it melted Y in place of Dy, and only the DFT relaxation tells the two apart. There Dy is trivalent, with its 4f electrons held in the core, so their levels are left out of the gap.", "check_against_measurements": "This method missed its check: for six elements, differences between mean shifts were 0.32 V off, where 0.25 was allowed and predicting no change gives 0.44. That supports a large change's direction, and not its size. The other quantities are unchecked. Measured with Dy alone, in other stacks: about −0.25 V from a 1 nm cap, of which an unknown share reached the interface (Van Elshocht et al., Journal of Vacuum Science and Technology B 27, 209, 2009). No measured shift was compared for Nb.", "limits": "There is no silicon channel, gate metal or fixed charge, and the layer was put at the interface by hand. The potentials have no explicit long-range electrostatics. PET-MAD's energies favour large dipoles more than r²SCAN's do, so it probably exaggerates differences between layers. The slab's free faces can set its gap. The melt's height is fixed by an assumed volume for each oxide, which the added thickness mostly repeats.", "note": "This is one small glass. Its step scatters from glass to glass by 0.6 to 1.2 V, depending on the layer, so only the mean of many is a prediction. A state's shares are as our DFT code divides it among the atoms, and another division would give other shares.", "caution": "Some of these results are doubtful; see the notes after them.", "zero_of_the_shifts": "The blank only adds HfO₂ to HfO₂, which should shift nothing, yet its vacuum step lies 0.26 ± 0.05 V from that of the stack with no layer, for an unknown cause. So the zero of these shifts is unsure by about that much, and those from the blank were mostly more negative than the measured ones.", "threshold_shift_of_all_cells_V": {"mean": -0.32, "standard_error": 0.066, "cells": 128, "mean_from_the_stack_with_no_layer": -0.056}, "r2SCAN": {"vacuum_step_hafnia_less_silica_eV": -0.726, "slab_gap_eV": 3.458, "highest_filled_state_shares": {"O": 0.95, "Si": 0.0, "Hf": 0.04, "Dy": 0.0, "Nb": 0.0}, "lowest_empty_state_shares": {"O": 0.33, "Si": 0.0, "Hf": 0.08, "Dy": 0.01, "Nb": 0.58}, "threshold_shift_V": -1.18, "largest_force_left_eV_per_angstrom": 0.075, "dopants": {"Dy": {"effective_coordination_number": 4.97, "oxygen_bond_angstrom": 2.261, "share_of_its_oxygens_on_Si": 0.59, "share_of_its_oxygens_on_Hf": 0.36}, "Nb": {"effective_coordination_number": 5.54, "oxygen_bond_angstrom": 1.975, "share_of_its_oxygens_on_Si": 0.17, "share_of_its_oxygens_on_Hf": 0.75}}, "Si_O_Si_bridges": 42, "oxygens_on_one_Si": 12, "O_O_bonds": 0}, "structure_from_the_learned_potentials": {"cell_angstrom": [10.5, 10.5, 30.0], "elements": "O O O O O Si O Si O O O O Si O Si O Si O Si O O O O Si O Si Si Si O Si O O O Si O Si Si O Si Si O O Si O O Si O Si O O O O O O O Si Si O O O O Si O O O O O O Si O O Si O Hf O O O O Hf Hf O O Hf O O Hf O O Hf O Hf O O O O O Hf O Hf O O O O O O O Hf O O O Hf Hf Hf O O Hf O Hf Hf O O O Hf Hf Hf O O O O O O Hf Hf Hf O O Hf O O O O O O Hf O Dy O Nb O Dy Dy O O O Dy Dy O O Dy O Nb O O O O O", "tags": "0001011101010110011000000001011011100000001011011100110001011111101111011222212112112211212122221211222212212112211212122211112221121112111112121111111111111111111111", "positions_angstrom": [[1.98, 3.914, 8.251], [7.871, 2.614, 8.369], [5.545, 5.747, 6.873], [1.724, 7.154, 11.603], [4.013, 0.08, 6.293], [1.294, 0.906, 12.219], [3.371, 4.974, 10.727], [4.603, 1.456, 15.691], [9.98, 6.447, 5.491], [10.271, 0.874, 14.789], [4.756, 4.007, 8.641], [8.102, 1.531, 13.398], [0.583, 4.335, 8.981], [4.405, 6.864, 9.386], [2.296, 8.616, 12.082], [0.914, 9.46, 9.231], [7.845, 2.907, 6.754], [2.348, 1.373, 13.352], [2.167, 10.355, 9.777], [8.814, 4.104, 6.233], [8.344, 1.584, 5.919], [6.611, 7.559, 8.55], [1.002, 4.284, 5.837], [5.262, 9.753, 6.909], [1.362, 9.98, 6.717], [8.335, 0.04, 6.441], [10.143, 5.045, 6.332], [9.624, 1.945, 13.747], [5.351, 8.254, 6.286], [7.11, 4.356, 11.514], [1.115, 9.766, 12.47], [2.798, 0.661, 8.545], [6.75, 10.358, 18.819], [6.804, 9.123, 12.144], [6.379, 0.213, 11.989], [9.176, 7.733, 6.13], [5.084, 4.227, 7.071], [10.095, 8.07, 7.426], [2.203, 3.553, 6.663], [0.196, 9.522, 7.782], [6.27, 3.27, 6.503], [4.989, 9.603, 8.496], [7.308, 1.513, 11.968], [9.394, 0.018, 7.696], [10.459, 1.762, 12.369], [4.661, 5.268, 9.789], [2.123, 1.965, 6.358], [1.99, 5.541, 11.355], [5.87, 8.467, 10.945], [8.339, 4.13, 10.479], [6.756, 10.362, 6.78], [8.835, 9.25, 5.512], [5.958, 5.221, 10.776], [2.915, 8.312, 13.536], [10.26, 2.956, 9.153], [2.582, 0.539, 6.945], [6.294, 7.138, 7.003], [3.007, 9.319, 10.768], [7.734, 7.048, 6.322], [8.396, 8.911, 12.009], [7.903, 4.767, 15.497], [8.748, 4.867, 14.162], [7.738, 5.004, 12.854], [9.757, 6.177, 14.097], [1.779, 1.112, 10.716], [10.331, 5.324, 7.934], [8.346, 1.533, 10.693], [9.713, 3.52, 14.094], [8.741, 2.759, 9.699], [0.799, 5.058, 10.396], [3.7, 4.014, 6.255], [5.406, 8.215, 9.42], [8.618, 2.477, 20.845], [1.703, 7.424, 22.981], [5.201, 0.741, 24.509], [10.453, 1.055, 22.682], [5.2, 3.548, 24.447], [5.218, 4.966, 20.257], [8.704, 2.174, 22.976], [3.084, 3.881, 17.133], [5.572, 1.446, 16.981], [1.701, 0.742, 24.504], [3.487, 3.844, 20.398], [3.155, 5.199, 18.685], [5.204, 8.801, 24.455], [5.204, 7.425, 22.985], [9.556, 9.933, 18.414], [5.146, 2.518, 14.591], [3.454, 10.09, 24.08], [1.688, 7.741, 20.897], [10.455, 10.092, 24.078], [1.492, 3.158, 18.007], [3.452, 1.056, 22.689], [8.703, 5.989, 24.506], [5.198, 5.988, 24.508], [6.957, 8.833, 22.504], [1.839, 1.307, 18.764], [10.453, 6.308, 22.687], [8.49, 1.109, 19.29], [5.164, 7.788, 20.842], [1.701, 5.988, 24.502], [3.452, 6.308, 22.686], [1.699, 3.548, 24.441], [6.952, 6.309, 22.693], [3.649, 0.036, 18.724], [3.446, 3.578, 22.491], [10.45, 4.837, 24.071], [1.544, 10.143, 20.08], [10.452, 8.828, 22.5], [7.334, 4.957, 18.542], [0.036, 3.624, 20.315], [3.449, 4.838, 24.073], [5.202, 2.174, 22.98], [8.698, 4.956, 20.735], [1.987, 4.926, 12.845], [6.954, 10.091, 24.085], [6.848, 2.415, 18.964], [1.702, 2.173, 22.973], [6.858, 8.895, 20.378], [1.706, 8.799, 24.45], [8.701, 3.55, 24.445], [10.448, 3.579, 22.488], [1.616, 6.4, 19.383], [5.175, 6.344, 18.384], [10.346, 9.077, 20.335], [10.37, 1.817, 19.265], [6.951, 3.582, 22.494], [6.953, 1.059, 22.695], [8.704, 8.8, 24.458], [10.446, 5.118, 18.895], [5.048, 4.613, 17.159], [6.951, 4.839, 24.078], [6.949, 3.899, 20.39], [3.433, 9.027, 20.316], [8.667, 7.666, 20.846], [8.708, 0.742, 24.506], [8.747, 6.302, 19.279], [1.858, 2.404, 20.737], [6.972, 7.462, 18.922], [8.649, 1.542, 17.082], [1.716, 4.94, 20.761], [3.461, 8.832, 22.499], [10.453, 7.581, 18.954], [8.704, 7.428, 22.986], [1.123, 0.268, 16.995], [6.879, 3.484, 16.868], [8.616, 10.187, 20.715], [9.655, 0.072, 16.651], [3.772, 2.518, 18.781], [1.506, 6.539, 14.393], [2.013, 10.172, 14.966], [8.367, 9.397, 15.813], [6.562, 8.598, 13.696], [5.175, 2.394, 20.834], [6.041, 9.071, 15.786], [9.073, 8.352, 13.964], [6.444, 2.895, 11.85], [5.15, 10.29, 20.675], [3.191, 3.334, 13.929], [3.368, 7.603, 18.912], [5.215, 1.074, 19.241], [4.3, 10.4, 15.293], [0.585, 8.483, 15.005], [5.249, 7.442, 16.766], [2.51, 4.87, 15.464], [3.103, 2.127, 15.942]]}, "structure_after_r2SCAN": {"cell_angstrom": [10.5, 10.5, 30.0], "elements": "O O O O O Si O Si O O O O Si O Si O Si O Si O O O O Si O Si Si Si O Si O O O Si O Si Si O Si Si O O Si O O Si O Si O O O O O O O Si Si O O O O Si O O O O O O Si O O Si O Hf O O O O Hf Hf O O Hf O O Hf O O Hf O Hf O O O O O Hf O Hf O O O O O O O Hf O O O Hf Hf Hf O O Hf O Hf Hf O O O Hf Hf Hf O O O O O O Hf Hf Hf O O Hf O O O O O O Hf O Dy O Nb O Dy Dy O O O Dy Dy O O Dy O Nb O O O O O", "tags": "0001011101010110011000000001011011100000001011011100110001011111101111011222212112112211212122221211222212212112211212122211112221121112111112121111111111111111111111", "positions_angstrom": [[1.98, 3.914, 8.251], [7.871, 2.614, 8.369], [5.545, 5.747, 6.873], [1.664, 7.296, 11.426], [4.013, 0.08, 6.293], [1.075, 0.995, 12.149], [3.339, 5.071, 10.719], [4.168, 1.583, 15.68], [9.98, 6.447, 5.491], [9.94, 0.946, 14.754], [4.756, 4.007, 8.641], [7.857, 1.609, 13.3], [0.583, 4.335, 8.981], [4.347, 6.882, 9.274], [2.129, 8.733, 12.069], [0.914, 9.46, 9.231], [7.845, 2.907, 6.754], [2.099, 1.47, 13.301], [2.106, 10.432, 9.791], [8.814, 4.104, 6.233], [8.344, 1.584, 5.919], [6.611, 7.559, 8.55], [1.002, 4.284, 5.837], [5.262, 9.753, 6.909], [1.362, 9.98, 6.717], [8.335, 0.04, 6.441], [10.143, 5.045, 6.332], [9.365, 2.027, 13.69], [5.351, 8.254, 6.286], [7.023, 4.385, 11.429], [0.908, 9.859, 12.389], [2.798, 0.661, 8.545], [6.155, 10.544, 18.775], [6.593, 9.182, 12.114], [6.178, 0.26, 11.864], [9.176, 7.733, 6.13], [5.084, 4.227, 7.071], [10.095, 8.07, 7.426], [2.203, 3.553, 6.663], [0.196, 9.522, 7.782], [6.27, 3.27, 6.503], [4.989, 9.603, 8.496], [7.133, 1.542, 11.84], [9.394, 0.018, 7.696], [10.253, 1.871, 12.339], [4.612, 5.304, 9.739], [2.123, 1.965, 6.358], [1.945, 5.686, 11.286], [5.743, 8.444, 10.917], [8.326, 4.124, 10.49], [6.756, 10.362, 6.78], [8.835, 9.25, 5.512], [5.944, 5.309, 10.666], [2.625, 8.384, 13.552], [10.26, 2.956, 9.153], [2.582, 0.539, 6.945], [6.294, 7.138, 7.003], [2.948, 9.494, 10.853], [7.734, 7.048, 6.322], [8.188, 8.985, 12.07], [7.551, 4.854, 15.45], [8.474, 4.922, 14.165], [7.536, 5.033, 12.81], [9.479, 6.234, 14.116], [1.578, 1.202, 10.646], [10.331, 5.324, 7.934], [8.252, 1.519, 10.64], [9.44, 3.582, 14.105], [8.732, 2.76, 9.7], [0.773, 5.101, 10.365], [3.7, 4.014, 6.255], [5.368, 8.205, 9.378], [7.982, 2.694, 20.769], [1.057, 7.652, 22.898], [4.555, 0.969, 24.426], [9.807, 1.282, 22.6], [4.554, 3.776, 24.364], [4.594, 5.172, 20.134], [8.058, 2.402, 22.893], [2.532, 3.986, 17.057], [4.993, 1.63, 17.048], [1.055, 0.969, 24.421], [2.858, 4.07, 20.328], [2.496, 5.362, 18.556], [4.558, 9.029, 24.372], [4.558, 7.653, 22.902], [9.0, 10.15, 18.375], [4.825, 2.679, 14.668], [2.808, 10.318, 23.997], [1.054, 7.944, 20.796], [9.809, 10.32, 23.996], [0.883, 3.236, 17.736], [2.806, 1.284, 22.606], [8.057, 6.217, 24.423], [4.552, 6.216, 24.426], [6.311, 9.061, 22.421], [1.222, 1.515, 18.718], [9.807, 6.536, 22.604], [7.888, 1.308, 19.221], [4.521, 7.996, 20.753], [1.055, 6.216, 24.419], [2.806, 6.536, 22.603], [1.053, 3.776, 24.358], [6.306, 6.537, 22.61], [3.028, 0.232, 18.675], [2.8, 3.806, 22.408], [9.804, 5.065, 23.988], [0.911, 10.352, 20.033], [9.806, 9.056, 22.418], [6.776, 5.113, 18.449], [-0.617, 3.846, 20.265], [2.803, 5.066, 23.99], [4.556, 2.402, 22.897], [8.071, 5.186, 20.672], [1.856, 5.127, 12.789], [6.308, 10.319, 24.002], [6.256, 2.609, 18.904], [1.056, 2.401, 22.89], [6.234, 9.086, 20.294], [1.06, 9.027, 24.367], [8.056, 3.778, 24.362], [9.802, 3.807, 22.405], [0.986, 6.593, 19.284], [4.539, 6.516, 18.289], [9.723, 9.268, 20.257], [9.746, 2.078, 19.186], [6.305, 3.81, 22.411], [6.307, 1.287, 22.612], [8.058, 9.028, 24.375], [9.832, 5.283, 18.817], [4.495, 4.768, 17.12], [6.305, 5.067, 23.995], [6.336, 4.107, 20.303], [2.799, 9.226, 20.225], [8.032, 7.878, 20.746], [8.062, 0.97, 24.423], [8.128, 6.493, 19.187], [1.219, 2.641, 20.643], [6.328, 7.632, 18.833], [8.073, 1.702, 16.966], [1.094, 5.165, 20.678], [2.816, 9.06, 22.416], [9.822, 7.769, 18.851], [8.058, 7.655, 22.903], [0.598, 0.386, 16.982], [6.328, 3.652, 16.782], [8.005, 10.401, 20.647], [9.143, 0.257, 16.609], [3.133, 2.709, 18.738], [1.224, 6.659, 14.343], [1.594, 10.342, 14.995], [7.939, 9.49, 15.792], [6.232, 8.678, 13.638], [4.553, 2.614, 20.753], [5.598, 9.132, 15.676], [8.747, 8.376, 14.033], [6.299, 2.935, 11.674], [4.534, 10.492, 20.61], [2.891, 3.456, 13.873], [2.745, 7.79, 18.808], [4.606, 1.279, 19.189], [3.928, 10.53, 15.252], [0.248, 8.597, 14.948], [4.664, 7.56, 16.634], [2.101, 4.951, 15.355], [2.648, 2.222, 15.822]]}, "notes_on_the_results": {"known_limit": "Where our DFT code holds a lanthanide's 4f shell in the core, it uses pslibrary's PAW files with an added f projector. That projector was set by agreement with VASP, so a repeat in VASP isn't wholly independent. "}, "run_times": ["melt and quench of 2 cells with the learned potential PET-MAD, 64 runs (166 atoms): 2,020 to 5,031 s each on 4 vCPUs (AMD EPYC, Intel Xeon).", "r²SCAN relaxation in our DFT code, 128 runs (166 atoms): 117 to 952 s each on 16 vCPUs (AMD EPYC, Intel Xeon).", "HSE06 single point in our DFT code, 4 runs (166 atoms): 514 to 1,185 s each on 16 vCPUs (AMD EPYC, Intel Xeon)."]}